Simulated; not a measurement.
{"formula": "Hf2CN", "space_group": "P4/mmm", "property": "Bader charges", "method": {"name": "r²SCAN, with Bader's analysis of the density", "program": "our DFT code", "known_error": "In our tests on over 100 crystals, our DFT code's and VASP's mean charges of an element differed by 0.01 e in the median, and by about 0.3 e at most, in perchlorates, where our DFT code's match a calculation with all the electrons."}, "notes": ["A Bader charge is not an oxidation state: in a salt it's usually smaller, and in an alloy it also counts how the atoms share the space.", "Our own script averages the atoms' charges, and gives any maximum of the density on a bond between two like atoms of a non-metal or metalloid to those atoms.", "Electrons between the atoms, as in an electride, count as an atom's unless the density has a maximum there.", "The values leave out spin–orbit coupling."], "caution": "The crystal's structure or ground state is in some doubt; see the notes after the results.", "values": {"mean_charges_e": {"Hf": 2.07, "C": -2.19, "N": -1.96}, "mean_basin_volumes_Å3": {"Hf": 11.0, "C": 13.7, "N": 12.4}}, "structure": {"cell": {"a": 3.242, "c": 4.579}, "sites": [["Hf", "1a", 0, 0, 0], ["Hf", "1d", 0.5, 0.5, 0.5], ["C", "1b", 0, 0, 0.5], ["N", "1c", 0.5, 0.5, 0]], "relaxed_in": "r²SCAN", "starting_structure": "a calculated one from the Open Quantum Materials Database"}, "ground_state": {"method": "r²SCAN", "program": "our DFT code", "energy_above_hull_meV_per_atom": 12, "magnetic_order": "none"}, "notes_on_the_results": {"notes": ["The remaining notes are on the crystal's structure and ground state.", "The crystal lies 12 meV per atom above another structure of this formula, one from our own calculations in space group I4_1/amd."]}, "run_times": {"this_property": ["Our DFT code, r²SCAN single point with Bader charges (4 atoms, 4,356 k-points): 17 s on 4 vCPUs (AMD EPYC)."]}}